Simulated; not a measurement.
{"step": "TiBr4* + H* → TiBr3* + HBr*", "covered_by": "H*, 24 in the cell, or 17.1 a nm²", "face": "Al₃Ti(110)", "about": "Part of a network of reactions for the thermal atomic layer deposition of Al3Ti on itself. The slab was cut from the crystal at rev-vdW-DF2's lattice (a = 3.833, c = 8.610 Å), and is 8.1 Å thick, with its lowest 57% of atoms held and Al outermost. In rev-vdW-DF2 it had the lowest surface energy of 23 endings of 9 low-index faces that aren't polar, each in its smallest cell, at chemical potentials midway between those of the film's equilibria with its two neighbouring solids. In rev-vdW-DF2's tests of this slab with Cl, CO and an adatom, a finer k-mesh than the energies' moved an energy of adsorption by up to 0.03 eV (1.9%), a wider cell (where the site was the same) by 0.007 eV (0.5%), and more held layers by 0.07 eV (4.5%), where the percentages are of those energies' mean size.", "method": "Plane-wave PAW DFT in our DFT code. rev-vdW-DF2 made the structures and vibrations, from starts that learned potentials proposed, and r²SCAN+rVV10, optB88-vdW and RPBE are single points on those structures. optB88-vdW is close kin to rev-vdW-DF2, so their agreement shows little. RPBE has no dispersion, so it binds large fragments too weakly, to the slab and to each other. A star marks what is adsorbed. Energies are electronic, with no zero-point energy unless they say so. PET-MAD ran with D3 dispersion. The slab is Al66Ti18, with its lowest 48 atoms held, in a cell of 1.40 nm² by 25 Å, with a dipole correction. Its k-mesh is 2×2 shifted for structures and 3×3 shifted for energies, which are extrapolated from a Gaussian smearing of 0.2 eV. Each energy had a search for lower electronic states. rev-vdW-DF2's also tested for a magnet, and the other methods have spin only where it found one. In a bond or a structure the slab's atoms are marked (s) and the layer's (l), and z is from the slab's highest atom under the layer alone. Atoms count as bonded within 1.22 times the sum of their covalent radii plus 0.1 Å, and hollows of different stacking aren't told apart. Wavenumbers are with the slab held still, so by the reduced mass the stretch of a bond to one of its atoms is too low, by up to about half where that atom is much the lighter. The layer is held still too, so the stretch of a heavy atom's bond to one of its light atoms can be several times too low. The layer's copies are spectators, and whatever the equation names is added to them. Every structure has that same count, which stay whole on the slab but are arranged anew, and its energy is taken against the layer alone, as its own search arranged it, which needn't be the lowest way. What is added can squeeze the spectators into the rest of a small cell, which can cost more than on a wide face at this coverage. Only a metal atom that is added, bare or in a complex, may bond to spectators, and not if one of its ligands is their like. Any other bond to one counts as another species, and so as another step. Whether such a layer would form, or last at a process's temperature, isn't tested here. Each reactant and product is at its lowest found, in a cell of its own with the whole layer. But TiBr4* was sought by landing the free molecule, so a lower form may lie behind a barrier. A path may pass through such a form, and the values still count from the given one.", "the_layer_alone_in_rev-vdW-DF2": {"copies_by_their_bonds": {"H to 2 Al": 11, "H to 1 Al and 1 Ti": 8, "H to 2 Al and 1 Ti": 5}}, "search": "The learned potential PET-MAD began 36 scans and 80 guesses with the bonds half made, tried tops in 144 further arrangements of the spectators, and refined the lowest. DFT tried 2 of its lowest paths, and a lower one may exist. Moves between sites, of the spectators too, are taken to be faster than the step.", "known_errors": ["Against 15 barriers of small molecules on Ru, Rh, Ir and NiAl, derived from measurements (three are those of functionals that match molecular beams, one of them RPBE), the mean absolute error was 0.41 eV (46% of the mean size) in rev-vdW-DF2, 0.50 (55%) in r²SCAN+rVV10, 0.35 (39%) in optB88-vdW and 0.16 (18%) in RPBE. On average rev-vdW-DF2 put the 7 from the gas 0.56 eV (77%) too low, the 5 splittings on the surface 0.29 eV (31%) too low and the 3 recombinations 0.28 eV (22%) too high. In rev-vdW-DF2, 29 differences between them of over 0.2 eV (0.87 on average) were 58% off, and 86% had the right sign. So rev-vdW-DF2 missed our pass mark (0.2 eV and 25%, with differences under 50% off and 85% right in sign). RPBE met it. Trends between faces are barely tested. No measured case had a halogen, a precursor or a large ligand, or was on Mo or a silicide.", "In all 26 whole reactions that were checked against tabulated enthalpies (of metal halides, carbonyls and RuO₄), all four methods put the way from the gaseous precursor to the film too far uphill, by a mean 1.6 to 1.9 eV a molecule (47% to 57% of the mean size). Their spread doesn't show this error, and how it's shared among the steps is unknown.", "That check is of clean faces. Among spectators only two values were checked, water's binding among O on Ru and CO's barrier to burning among O on Rh (with 0.44 of a layer, against the measured 0.5), and the mean absolute error was 0.18 eV (20% of the mean size) in rev-vdW-DF2, 0.33 (37%) in r²SCAN+rVV10, 0.18 (21%) in optB88-vdW and 0.27 (30%) in RPBE. These are too few for a pass.", "A lower arrangement may exist. A fragment that is no step's reactant has seldom had such a start.", "Of 161 random states and tops on covered faces, a search twice as long from another seed found one lower by over 0.1 eV for 29 (18%), by 1.12 eV at most, and only a higher one for 25. It found one for 1 of the 2 that had none.", "In 14 random cases with no spin in the narrower cells, VASP's r²SCAN+rVV10 gave the saddles' heights over their two ends within 0.008 eV of this program's on average (1.0% of their mean size), and 0.04 eV at worst."], "outcome": "The top is a saddle that was converged on DFT's forces, with a negative curvature along its mode. DFT relaxations from its two sides gave the structures before and after it. Those could stop at 0.05 eV/Å, so either may be a shelf and no true minimum.", "top_above_the_reactants_eV": {"covered": {"rev-vdW-DF2": 2.48, "r²SCAN+rVV10": 2.94, "optB88-vdW": 2.44, "RPBE": 2.73, "range": "0.50 eV, 19% of their mean size (0.50 eV without RPBE)"}}, "rates": {"about": "By transition-state theory, at kT/h over the highest in free energy of the top and the two sides, with no tunnelling, diffusion or count of equivalent paths. Where two fragments meet, a constant is per site, and is to be multiplied by both coverages. The adsorbate's atoms vibrate harmonically on a rigid slab, with imaginary modes and those under 50 cm⁻¹ raised to that, which understates the entropy of what is loosely bound. They leave out the layer's own vibrations and the entropy of its arrangements. The products apart have no energy here, so no rise to them is counted.", "°C": [200, 300, 400], "forward": {"rev-vdW-DF2_zero_point_change_to_the_top_eV": -0.09, "rev-vdW-DF2_prefactor_over_the_top_at_300_°C_per_s": "5.0e+13", "log10_rate_constant_per_s": {"rev-vdW-DF2": [-11.8, -7.3, -4.1], "r²SCAN+rVV10": [-16.7, -11.4, -7.6], "optB88-vdW": [-11.4, -6.9, -3.8], "RPBE": [-14.5, -9.5, -5.9], "range": [5.3, 4.5, 3.8], "range_without_RPBE": [5.3, 4.5, 3.8]}}}, "in_rev-vdW-DF2": {"apart": {"TiBr4*": "Br to 1 Al (×2); Ti to a spectator's H", "H*": "H to 2 Al"}, "along_the_path": {"before": {"eV_against_the_top_on_the_structures_mesh": -1.26, "parting_Ti1–Br2_Å": 2.74, "forming_Br2–H6_Å": 3.02, "bonded": "Ti to 2 Al; Br to 1 Al (×2); H to 2 Al"}, "top": {"eV_against_the_top_on_the_structures_mesh": 0.0, "parting_Ti1–Br2_Å": 4.56, "forming_Br2–H6_Å": 1.61, "bonded": "Ti to 2 Al; Br to 1 Al (×2)"}, "after": {"eV_against_the_top_on_the_structures_mesh": -0.06, "parting_Ti1–Br2_Å": 5.2, "forming_Br2–H6_Å": 1.48, "bonded": "Ti to 2 Al; Br to 1 Al"}}, "at_the_top": {"bonds_to_the_slab_Å": {"Ti1–Al(s)": [2.65, 2.92], "Br2–Al(s)": [2.99], "Br5–Al(s)": [2.77]}, "own_bonds_Å": {"Ti1–Br3": 2.35, "Ti1–Br4": 2.35, "Ti1–Br5": 2.47, "Br2–H6": 1.61}, "bader_charge_e": -0.76, "bader_charges_e": {"Ti1": 1.29, "Br2": -0.3, "Br3": -0.5, "Br4": -0.51, "Br5": -0.63, "H6": -0.12}, "work_function_eV": {"the_layer_alone": 4.11, "with_it": 4.94}, "wavenumbers_cm-1": "132i 21 23 27 28 46 49 52 60 71 80 145 235 293 314 338 361 883", "to_the_nearest_spectators_Å": ["Br3–H(l) 2.86", "Br4–H(l) 3.12", "Ti1–H(l) 3.27"], "structure_Å": "Ti1 0.00 0.00 2.29; Br2 4.40 1.15 2.63; Br3 1.09 -1.90 3.14; Br4 0.65 2.02 3.30; Br5 -2.46 -0.18 2.35; H6 5.30 0.77 1.35; Al(s) 1.23 0.55 0.01; Al(s) -1.51 0.32 -0.20; Al(s) 3.93 0.21 -0.18; H(l) 2.09 -3.10 0.75; H(l) -0.02 4.18 1.15; H(l) 1.24 -1.28 -0.46"}}, "notes": ["TiBr4* is bound differently on the clean face (Ti to 4 Al and 1 Ti; Br to 1 Al (×4)), so the two faces' values are of unlike states.", "The clean face's top is no saddle."], "doubts": ["Some of these results are doubtful; see the notes after them."], "notes_on_the_results": {"doubts": ["TiBr4* on the clean face has a moment in r²SCAN+rVV10 that differs from rev-vdW-DF2's by over 2 μB, so that energy may include the slab's own magnetism.", "TiBr4* on the clean face had the program's warning on its electronic state: unconfirmed state.", "The clean face's top has a moment in r²SCAN+rVV10 that differs from rev-vdW-DF2's by over 2 μB, so that energy may include the slab's own magnetism."]}, "run_times": ["a search for a fragment's layers with the learned potential PET-MAD (117 atoms): 3,284 s on 16 vCPUs (AMD EPYC).", "anneals by molecular dynamics, and relaxations with a learned potential, and not DFT (108 atoms): 107 s on one shared H100.", "relaxations with a learned potential, and not DFT (108 atoms): 2 s on one shared H100.", "rev-vdW-DF2 relaxation of a slab in our DFT code, 5 runs (108 atoms): 65 to 138 s each on 16 vCPUs (AMD EPYC, Intel Xeon).", "rev-vdW-DF2 single point on a slab in our DFT code, with a search for lower electronic states, 3 runs (108 atoms): 61 to 296 s each on 16 vCPUs (AMD EPYC, Intel Xeon).", "a search for a fragment's poses with the learned potential PET-MAD (89 atoms): 945 s on 16 vCPUs (Intel Xeon).", "a search for a step's saddles with the learned potential PET-MAD, 2 runs (90 to 114 atoms): 1,989 to 5,251 s each on 16 vCPUs (AMD EPYC).", "a search for a fragment's poses among spectators with the learned potential PET-MAD (113 atoms): 1,156 s on 16 vCPUs (AMD EPYC).", "rev-vdW-DF2 search for a saddle and its ends in our DFT code, with the learned potential PET-MAD choosing the steps (114 atoms): 1,542 s on 16 vCPUs (Intel Xeon).", "r²SCAN+rVV10 single point on a slab in our DFT code, with a search for lower electronic states, 2 runs (108 to 114 atoms): 105 to 252 s each on 16 vCPUs (AMD EPYC, Intel Xeon).", "optB88-vdW single point on a slab in our DFT code, with a search for lower electronic states, 2 runs (108 to 114 atoms): 50 to 95 s each on 16 vCPUs (AMD EPYC, Intel Xeon).", "RPBE single point on a slab in our DFT code, with a search for lower electronic states, 2 runs (108 to 114 atoms): 55 to 63 s each on 16 vCPUs (Intel Xeon).", "rev-vdW-DF2 single point on a slab in our DFT code, with a search for lower electronic states (114 atoms): 124 s on 32 vCPUs (Intel Xeon).", "rev-vdW-DF2 force constants of an adsorbate by finite differences in our DFT code (114 atoms): 1,057 s on 16 vCPUs (Intel Xeon)."]}